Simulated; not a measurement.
{"formula": "La5AgS8", "space_group": "I-4", "property": "phonon spectrum", "method": {"name": "harmonic phonons by finite displacements in r²SCAN", "program": "Our DFT code for the forces and phonopy 4.13 for the interpolation, with our own scripts for the force constants and sums", "known_error": "In our tests of r²SCAN, 11 of 136 crystals with a measured structure had an imaginary mode, and in 7 crystals whose lowest mode was at 20i to 73i cm⁻¹, VASP's lay within 9 cm⁻¹ of it."}, "notes": ["The force constants are from frozen waves at 4 distinct wavevectors, on a superlattice that is at least 15 Å across.", "The LO–TO splitting is from Born charges and ε∞ found by perturbation theory in our DFT code with r²SCAN.", "The optical frequencies at Γ are without the shift of the longitudinal modes.", "The zone's boundary is listed only where a wave doubles the cell.", "The dispersion's lines are in the reciprocal axes of the conventional cell, and run from Γ up to the wave that doubles the primitive cell. A point with * is interpolated, which is least sure for the lowest branches, and can make a real mode imaginary. At ζ = 0 the longitudinal modes have their shift for that direction.", "A negative frequency is an imaginary one.", "Wavevectors q are in the reciprocal axes of the conventional cell.", "The remaining notes are on the crystal's structure and ground state.", "r²SCAN puts Cu's and Ag's filled d levels too high, so such a compound's gap is typically 0.6 to 1.1 eV too narrow, and can close."], "structure": {"cell": {"a": 8.705, "c": 8.793}, "sites": [["Ag", "2a", 0, 0, 0], ["La", "2c", 0, 0.5, 0.25], ["La", "8g", 0.1331, 0.2508, 0.6322], ["S", "8g", 0.0677, 0.319, 0.9534], ["S", "8g", 0.0773, 0.1829, 0.3165]], "relaxed_in": "r²SCAN", "starting_structure": "a calculated one from the Materials Project"}, "values": {"has_imaginary_modes": null, "highest_frequency_cm-1": 300, "optical_frequencies_at_gamma_cm-1": [17, 35, 35, 74, 79, 84, 84, 88, 102, 105, 105, 113, 126, 126, 135, 144, 144, 144, 162, 180, 183, 183, 188, 188, 191, 204, 209, 209, 217, 228, 231, 231, 241, 246, 256, 277, 284, 284, 288], "highest_longitudinal_frequency_at_gamma_cm-1": 300, "frequencies_at_zone_boundary_cm-1": {"q = (1/2, 1/2, 0)": [-1, 33, 35, 44, 54, 68, 70, 76, 82, 84, 91, 93, 95, 105, 114, 116, 126, 135, 144, 155, 159, 162, 179, 181, 184, 195, 198, 198, 206, 210, 221, 229, 236, 238, 247, 251, 256, 262, 267, 275, 290, 298], "q = (1/2, 0, 1/2)": [17, 33, 34, 50, 60, 62, 74, 77, 85, 88, 94, 98, 103, 106, 112, 122, 124, 128, 136, 148, 158, 168, 181, 184, 190, 191, 195, 203, 205, 207, 221, 229, 235, 239, 245, 247, 252, 264, 276, 282, 288, 293], "q = (0, 0, 1)": [20, 34, 34, 59, 66, 66, 69, 78, 78, 78, 88, 88, 110, 117, 117, 123, 130, 139, 139, 140, 157, 178, 178, 180, 188, 188, 198, 202, 205, 205, 211, 217, 234, 235, 235, 248, 258, 270, 278, 284, 284, 285]}, "dispersion_cm-1": {"(ζ, 0, 0)": {"ζ = 0": [0, 0, 0, 17, 35, 38, 74, 79, 84, 85, 88, 102, 105, 111, 113, 126, 135, 136, 144, 144, 146, 162, 180, 183, 185, 188, 191, 204, 205, 209, 217, 228, 230, 231, 241, 246, 256, 277, 277, 284, 288, 297], "ζ = 1/2*": [16, 33, 35, 41, 46, 66, 70, 78, 82, 86, 91, 94, 105, 108, 110, 114, 129, 138, 142, 148, 159, 165, 180, 183, 188, 190, 193, 196, 204, 211, 215, 230, 236, 237, 245, 247, 252, 267, 272, 277, 291, 296], "ζ = 1": [20, 34, 34, 59, 66, 66, 69, 78, 78, 78, 88, 88, 110, 117, 117, 123, 130, 139, 139, 140, 157, 178, 178, 180, 188, 188, 198, 202, 205, 205, 211, 217, 234, 235, 235, 248, 258, 270, 278, 284, 284, 285]}, "(ζ, ζ, 0)": {"ζ = 0": [0, 0, 0, 17, 35, 38, 74, 79, 84, 85, 88, 102, 105, 111, 113, 126, 135, 136, 144, 144, 146, 162, 180, 183, 185, 188, 191, 204, 205, 209, 217, 228, 230, 231, 241, 246, 256, 277, 277, 284, 288, 297], "ζ = 1/4*": [13, 29, 30, 37, 41, 58, 71, 79, 82, 85, 87, 94, 96, 106, 115, 119, 134, 138, 142, 150, 154, 162, 179, 182, 187, 191, 194, 198, 205, 212, 216, 231, 235, 238, 240, 247, 252, 270, 275, 278, 291, 297], "ζ = 1/2": [-1, 33, 35, 44, 54, 68, 70, 76, 82, 84, 91, 93, 95, 105, 114, 116, 126, 135, 144, 155, 159, 162, 179, 181, 184, 195, 198, 198, 206, 210, 221, 229, 236, 238, 247, 251, 256, 262, 267, 275, 290, 298]}, "(0, 0, ζ)": {"ζ = 0": [0, 0, 0, 21, 35, 35, 74, 79, 84, 84, 88, 102, 105, 105, 115, 126, 126, 135, 144, 144, 149, 162, 180, 183, 183, 188, 188, 204, 209, 209, 217, 227, 231, 231, 241, 246, 256, 277, 284, 284, 287, 300], "ζ = 1/2*": [20, 32, 32, 48, 48, 61, 80, 80, 81, 83, 93, 102, 102, 110, 116, 121, 121, 132, 138, 138, 157, 174, 183, 183, 191, 191, 191, 205, 207, 207, 213, 225, 235, 235, 237, 246, 258, 266, 281, 281, 287, 295], "ζ = 1": [20, 34, 34, 59, 66, 66, 69, 78, 78, 78, 88, 88, 110, 117, 117, 123, 130, 139, 139, 140, 157, 178, 178, 180, 188, 188, 198, 202, 205, 205, 211, 217, 234, 235, 235, 248, 258, 270, 278, 284, 284, 285]}}, "density_of_states": {"bin_width_cm-1": 20, "percent_of_modes": [2, 5, 4, 8, 9, 8, 8, 6, 3, 12, 8, 8, 7, 6, 6], "percent_imaginary": "<0.1"}, "mean_frequency_cm-1": null, "zero_point_energy_meV_per_atom": null, "vibrational_entropy_J_per_K_mol_atoms": null, "isochoric_heat_capacity_J_per_K_mol_atoms": null}, "ground_state": {"method": "r²SCAN", "program": "our DFT code", "energy_above_hull_meV_per_atom": 28, "magnetic_order": "none"}, "notes_on_the_results": {"notes": ["It isn't settled whether any mode is imaginary. The lowest calculated mode is 1i cm⁻¹ at q = (1/2, 1/2, 0). That mode's stiffness is within the calculation's noise of zero. It has 84% of its kinetic energy on Ag and 14% on S, and moves the atoms mostly along c. Ag moves furthest.", "The sums over the modes don't count as values, since they need every mode to be real, which is in doubt. The sums over the zone give a mean frequency of 159 cm⁻¹, a zero-point energy of 29.6 meV per atom, and at 298 K an entropy of 36.7 and a heat capacity of 23.5 J/(K·mol of atoms)."]}, "run_times": {"this_property": ["Our DFT code, r²SCAN single point, 23 runs (14 atoms, 4×4×4 k-mesh): 13 to 25 s each on 4 vCPUs (AMD EPYC), summing to 8.6 min.", "Our DFT code, r²SCAN single point, 74 runs (28 atoms, 32 k-points): 20 to 32 s each on 16 vCPUs (AMD EPYC), summing to 32 min.", "Our DFT code, r²SCAN DFPT permittivity and Born charges with their ground state (14 atoms, 45 k-points, further k-points of its own for the field's response): 19 s on 4 vCPUs (AMD EPYC 9R45).", "phonopy, phonon spectrum and thermal properties from given force constants (14 atoms): 3 s on 4 vCPUs (AMD EPYC).", "phonopy, phonon density of states from given force constants (14 atoms): 2 s on 4 vCPUs (AMD EPYC).", "phonopy, phonon dispersion from given force constants (14 atoms): 2 s on 4 vCPUs (AMD EPYC).", "Together these used 9.2 vCPU-hours."]}}